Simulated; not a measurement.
{"formula": "SrCu6Ga4", "space_group": "P-6m2", "property": "optical response and colour of a metal", "method": {"name": "r²SCAN", "program": "dft", "known_error": "In our tests on 21 metals, its reflectance near 633 nm missed the measured one by 4 percentage points in the median, but by 19 to 28 in copper, TiN and AuAl₂, and in an earlier test by 38 in VN."}, "notes": ["The spectrum is that of independent particles, without local fields or spin–orbit coupling. The free electrons' damping isn't calculated, but taken as 0.1 eV. The transitions between bands are smeared by 0.1 eV, and their lifetimes, which would smooth peaks and dips, are left out.", "A reflectance is a flat surface's at normal incidence, and the colour is that of its mirror reflection in daylight. They and ε are means over polarisations. The film is free-standing and has that mean ε, and the sunlight is AM1.5G. The sphere is far smaller than the wavelength, and a value for a range is a mean over photon energy.", "r²SCAN puts the filled d bands of Cu too high, so any transitions from them begin too low, in a true metal by some tenths of an eV.", "The lowest plasmon is taken as the first energy at which ε₁ rises through zero with an ε₂ under 2, or under 5 if that zero is sharp. The strongest peak of energy loss can lie far higher. Over 8 eV ε₁ often grazes zero, so the plasmon can be many eV wide, and another zero could have counted. Its energy hasn't been tested against measurement."], "structure": {"cell": {"a": 6.914, "c": 4.089}, "sites": [["Sr", "1a", 0, 0, 0], ["Cu", "3j", 0.5407, 0.4593, 0], ["Cu", "3k", 0.2119, 0.7881, 0.5], ["Ga", "1c", "1/3", "2/3", 0], ["Ga", "3k", 0.7999, 0.2001, 0.5]], "relaxed_in": "r²SCAN", "starting_structure": "a calculated one from the Alexandria database"}, "values": {"unscreened_plasma_energy_of_free_electrons_eV": 5.69, "least_unscreened_plasma_energy_over_polarisations_eV": 5.06, "polarisation_of_plasmon_and_onset": "along c", "lowest_plasmon_eV": 13.61, "interband_onset_eV": null, "reflectance_percent": {"450 nm": 54, "550 nm": 67, "633 nm": 73, "650 nm": 73}, "permittivity_at_633_nm": {"ε1": -14, "ε2": 13}, "interband_ε2": {"0.5 eV": 111, "0.75 eV": 64, "1 eV": 43, "1.25 eV": 28, "1.5 eV": 18, "2 eV": 12, "3 eV": 9.1, "5 eV": 6.2}, "plasmonic_quality_−ε1/ε2_at_633_nm": 1.1, "colour_CIELAB": {"L*": 85, "a*": 2, "b*": 11, "C*": 11}, "sunlight_absorbed_by_an_opaque_piece_percent": 26, "daylight_through_a_10_nm_film_percent": 33, "width_of_hyperbolic_range_eV": 0.0, "absorption_of_a_small_sphere_in_water_um2_per_um3": {"400 to 700 nm": 22, "700 to 1350 nm": 2.9}, "mean_interband_ε2_from_800_to_2500_nm": 47}, "ground_state": {"method": "r²SCAN", "program": "dft", "energy_above_hull_meV_per_atom": 86, "magnetic_order": "none"}, "notes_on_the_results": {"notes": ["The free electrons' plasma energy is 5.69 eV (5.1 across c and 6.8 along c). The plasmon is given for light polarised along c, where the crystal conducts best. That polarisation's ε₁ first rises through zero at 2.67 eV, but with an ε₂ of 6.5 that is too damped to count as a plasmon. The lowest zero that is sharp, or has little loss, is the plasmon at 13.61 eV.", "For light polarised along c, the ε₂ of the transitions between bands is already over 1 at 0.3 eV, the lowest energy that is looked at, so no onset is given. A clear window, in which it stays under 1 just above the plasmon, is looked for only where the plasmon lies under 5 eV.", "At 633 nm, depending on the polarisation, it reflects 72% across c and 77% along c, a contrast of 5 points.", "The absorption of a small sphere of it in water has no strong, clear peak between 0.5 and 5 eV, but rises to 85 μm² per μm³ by 5 eV. The sphere's plasmon needs ε₁ near −3.5 and a small ε₂.", "From 2.67 eV to 3.14 eV, ε₁ is negative for one polarisation and positive for another. But to count as hyperbolic it has to be larger in size than ε₂ in both, and no such range is 0.05 eV wide. Within that stretch it comes nearest at 2.88 eV, where ε is −7.0 + 8.4i across c and 2.6 + 9.6i along c."]}, "run_times": {"this_property": ["r²SCAN single point with independent-particle optics (11 atoms, 539 k-points, 148 bands, k·p interpolation between the k-points): 2.2 min on 4 vCPUs (Intel Xeon)."]}}